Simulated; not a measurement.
{"formula": "Mg2SnSiAs4", "space_group": "I-4", "property": "point defect", "of": {"defect": "Sb on Sn's site"}, "method": {"name": "r²SCAN+rVV10 supercell at one k-point, searched from several starting structures in PBEsol, corrected for its size, and set against HSE06's band edges", "program": "VASP 6.6.1, with our DFT code for the band edges and the permittivity, and pydefect 0.10.1 for the correction"}, "notes": ["Charges from +1 to −1 were calculated, in a supercell of 48 atoms whose images lie 11.0 Å apart. There, at one mean-value k-point, away from Γ, VASP relaxed eleven defect structures with PBEsol, and then, with r²SCAN+rVV10, the best at each charge that the defect held. A relaxation stops, often at its first step in the second functional, once it is predicted to gain under 4 meV more in the first or 8 meV in the second, and that gain is counted. One that runs out of steps may have up to 50 meV left. The size correction (after Kumagai and Oba) uses a static permittivity of 11.3 to 11.8 by axis.", "Only the nearest neighbours are listed, so longer bonds may be left out.", "The remaining notes are on the crystal's structure and ground state.", "The gap in r²SCAN+rVV10 is typically 20 to 30% too narrow, by our tests."], "caution": "Some of these results are doubtful; see the notes after them.", "structure": {"cell": {"a": 5.979, "c": 11.294}, "sites": [["Mg", "2a", 0, 0, 0], ["Mg", "2c", 0, 0.5, 0.25], ["Sn", "2b", 0, 0, 0.5], ["Si", "2d", 0, 0.5, 0.75], ["As", "8g", 0.2297, 0.268, 0.8665]], "relaxed_in": "r²SCAN+rVV10", "starting_structure": "a calculated one from the Open Quantum Materials Database"}, "values": {"host_band_gap_eV": 1.89, "stable_charges": [1, 0, -1], "transition_levels": [{"charges": "+1/0", "above_valence_band_eV": 1.3, "below_conduction_band_eV": 0.59}, {"charges": "0/-1", "above_valence_band_eV": 1.69, "below_conduction_band_eV": 0.21}], "formation_energy_with_fermi_level_at_valence_band_top_eV": {"+1": -0.14, "0": 1.16, "-1": 2.84}, "formation_energy_with_fermi_level_in_mid_gap_eV": 0.81, "growth_for_these_energies": {"favours_the_defect": "most", "chemical_potentials_from_elements_at_0_K_eV": {"Sb": 0.0, "Sn": -0.22}, "in_equilibrium_with": ["elemental Sb", "solid MgSnAs₂ from the Materials Project", "solid Mg₃As₂ from the Materials Project", "solid MgAs₄ from the Materials Project"]}, "unpaired_electrons": {"+1": 0, "0": 1, "-1": 0}, "capture_of_a_carrier": {"charge_before": 0, "captures": "hole", "zero_phonon_line_eV": 1.3, "relaxation_energy_eV": 0.2, "mean_phonon_energy_meV": 28, "huang_rhys_factor": 7.0, "classical_barrier_to_nonradiative_capture_eV": 1.53, "emission_peak_if_radiative_eV": 1.1, "emission_width_at_300_K_eV": 0.25}}, "ground_state": {"method": "r²SCAN+rVV10", "program": "our DFT code", "energy_above_hull_meV_per_atom": 3, "magnetic_order": "none"}, "notes_on_the_results": {"notes": ["Aligned by the mean electrostatic potential, HSE06's valence-band top lies 0.19 eV below r²SCAN+rVV10's, and its conduction-band bottom 0.12 eV above r²SCAN+rVV10's, whose gap is 1.58 eV with the supercell's settings. These values leave out spin–orbit coupling, which narrows the ground state's gap by 0.06 eV. Unless it is said below, a deep level stays put while those edges move, so its depth changes by that edge's shift.", "At a charge of +1, it has 4 As at 2.62 Å, where Sn had 4 As at 2.61 Å. At a charge of 0, with one unpaired electron and 80% of the atoms' spin on four As and one Sb, it has 4 As at 2.69 Å, where Sn had 4 As at 2.61 Å. At a charge of −1, it has 4 As at 2.71 to 2.81 Å, where Sn had 4 As at 2.61 Å, and lies 0.3 Å off the site.", "These energies put the crystal 3 meV per atom above its competing phases of other formulas, which is within the functional's error, so it is taken as level with them, which narrows the chemical potentials' range or fixes them.", "At a charge of 0 the defect can capture a hole from the valence-band top, which frees 1.30 eV. The atoms then move, by 2.5 amu^½ Å in mass-weighted distance, and give 0.20 eV to phonons, so the emission peaks at 1.10 eV. Of that relaxation, 0.04 eV is the correction for the cell's size, mostly for the ions' polarisation beyond it. The motion and its forces are only those within the cell. By the forces that set off that motion, the phonons' mean energy is 28 meV, and so the Huang–Rhys factor is 7.0. That makes the band 0.18 eV wide at half its height in the cold, and 0.25 eV at 300 K. The two states' parabolas cross 1.5 eV up, which is the classical barrier to capture without light. Any error in HSE06's gap passes into these energies. Stiff modes rule the phonons' mean energy, so the Huang–Rhys factor is a lower bound. In our tests in GaN, this method's emission peaks were 0.15 to 0.9 eV too low.", "These further numbers aren't settled. At a charge of 0 the search for a trapped electron found one that is bound by 0.69 eV, but only 20% of it lies on its leading atom. The distortion that traps the electron costs 0.22 eV, so that its light would peak at 0.99 eV.", "With the Fermi level less than 0.14 eV above the valence-band top its energy is below zero, so it would form until it had pushed the Fermi level back."], "on_the_method": {"known_error": "Twenty donors' levels were 0.15 eV from measured ones on average, but the seven deeper than 0.1 eV were 0.4 off and the worst 1.4; formation energies were 0.5 eV off for Schottky and Frenkel pairs, nearly all in halides, and a like calculation of neutral oxygen vacancies was 0.8 eV off."}}, "run_times": {"this_property": ["Our DFT code, r²SCAN single point, 2 runs (8 atoms): 8 s (4×4×4 k-mesh) and 13 s (200 k-points) on 4 vCPUs (AMD EPYC).", "Our DFT code, r²SCAN single point with band energies, 2 runs (8 atoms, 4×4×4 k-mesh): 10 s (bands at 18 k-points) and 19 s (bands at 62 k-points) on 4 vCPUs (AMD EPYC).", "Our DFT code, HSE06 single point with band energies (8 atoms, 4×4×4 k-mesh, bands at 3 k-points): 59 s on 16 vCPUs (AMD EPYC).", "Our DFT code, r²SCAN single point with band energies (8 atoms, 5×5×5 k-mesh, bands at 4 k-points): 9 s on 4 vCPUs (AMD EPYC).", "Our DFT code, r²SCAN DFPT Γ-point phonons, permittivity and Born charges with their ground state (8 atoms, 75 k-points, 7×7×7 k-mesh for the density and further k-points of its own for the field's response): 69 s on 16 vCPUs (AMD EPYC).", "pydefect, finite-size charge corrections, 18 runs: 2 to 3 s each on 4 vCPUs (AMD EPYC), summing to 38 s.", "Its runs, timed or not, include those on the perfect crystal, and any on an element, but not those behind its hull of competing phases."]}}